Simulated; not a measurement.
{"formula": "YPt8", "space_group": "I4/mmm", "property": "optical response and colour of a metal", "method": {"name": "r²SCAN", "program": "dft", "known_error": "In our tests on 21 metals, its reflectance near 633 nm missed the measured one by 4 percentage points in the median, but by 19 to 28 in copper, TiN and AuAl₂, and in an earlier test by 38 in VN."}, "notes": ["The spectrum is that of independent particles, without local fields or spin–orbit coupling. The free electrons' damping isn't calculated, but taken as 0.1 eV. The transitions between bands are smeared by 0.1 eV, and their lifetimes, which would smooth peaks and dips, are left out.", "A reflectance is a flat surface's at normal incidence, and the colour is that of its mirror reflection in daylight. They and ε are means over polarisations. The film is free-standing and has that mean ε, and the sunlight is AM1.5G. The sphere is far smaller than the wavelength, and a value for a range is a mean over photon energy.", "The lowest plasmon is taken as the first energy at which ε₁ rises through zero with an ε₂ under 2, or under 5 if that zero is sharp. The strongest peak of energy loss can lie far higher. Over 8 eV ε₁ often grazes zero, so the plasmon can be many eV wide, and another zero could have counted. Its energy hasn't been tested against measurement."], "structure": {"cell": {"a": 8.519, "c": 4.003}, "sites": [["Y", "2a", 0, 0, 0], ["Pt", "8h", 0.331, 0.331, 0], ["Pt", "8i", 0.3348, 0, 0]], "relaxed_in": "r²SCAN", "starting_structure": "a calculated one from the Alexandria database"}, "values": {"unscreened_plasma_energy_of_free_electrons_eV": 5.59, "least_unscreened_plasma_energy_over_polarisations_eV": 5.53, "polarisation_of_plasmon_and_onset": "none, as they are those of the mean ε", "lowest_plasmon_eV": 23.81, "interband_onset_eV": null, "reflectance_percent": {"450 nm": 54, "550 nm": 61, "633 nm": 68, "650 nm": 68}, "permittivity_at_633_nm": {"ε1": -12, "ε2": 19}, "interband_ε2": {"0.5 eV": 114, "0.75 eV": 73, "1 eV": 45, "1.25 eV": 35, "1.5 eV": 28, "2 eV": 18, "3 eV": 14, "5 eV": 7.1}, "plasmonic_quality_−ε1/ε2_at_633_nm": 0.64, "colour_CIELAB": {"L*": 83, "a*": 2, "b*": 7, "C*": 7}, "sunlight_absorbed_by_an_opaque_piece_percent": 30, "daylight_through_a_10_nm_film_percent": 25, "width_of_hyperbolic_range_eV": 0.0, "absorption_of_a_small_sphere_in_water_um2_per_um3": {"400 to 700 nm": 16, "700 to 1350 nm": 3.3}, "mean_interband_ε2_from_800_to_2500_nm": 54}, "ground_state": {"method": "r²SCAN", "program": "dft", "energy_above_hull_meV_per_atom": 50, "magnetic_order": "none"}, "notes_on_the_results": {"notes": ["The free electrons' plasma energy is 5.59 eV (5.5 across c and 5.7 along c). The mean ε₁ first rises through zero at 8.51 eV, but with an ε₂ of 3.8 that is too damped to count as a plasmon. With such a loss a zero counts only if its width is under a fifth of its energy, and this one's width is more than that energy. The lowest zero that is sharp, or has little loss, is the plasmon at 23.81 eV.", "The mean ε₂ of the transitions between bands is already over 1 at 0.3 eV, the lowest energy that is looked at, so no onset is given. A clear window, in which it stays under 1 just above the plasmon, is looked for only where the plasmon lies under 5 eV.", "The absorption of a small sphere of it in water has no strong, clear peak between 0.5 and 5 eV, but rises to 72 μm² per μm³ by 5 eV. The sphere's plasmon needs ε₁ near −3.5 and a small ε₂.", "From 6.48 eV to 6.63 eV, ε₁ is negative for one polarisation and positive for another. But to count as hyperbolic it has to be larger in size than ε₂ in both, and no such range is 0.05 eV wide. Within that stretch it comes nearest at 6.60 eV, where ε is −1.0 + 6.2i across c and 0.04 + 5.9i along c."]}, "run_times": {"this_property": ["r²SCAN single point with independent-particle optics (9 atoms, 375 k-points, 170 bands, k·p interpolation between the k-points): 60 s on 4 vCPUs (AMD EPYC)."]}}